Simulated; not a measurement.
{"material": "I4₁md NbAs(101) on Cmce Ga(111)", "family": "joints between two conductors", "design": {"substrate": "Ga", "film": "NbAs", "fit": 1}, "method": "One abrupt interface between two stoichiometric slabs in vacuum, at 0 K, with the film strained to the substrate. Indices are on the axes of each space group's standard setting. Each crystal was relaxed beforehand in r²SCAN+rVV10 in VASP. The learned potential PET-MAD ranked its faces and endings, and with D3 chose the arrangement, and but for magnetic metals and some other magnets set the film's thinning and inner displacements and each slab's far face, which DFT holds as they are. r²SCAN+rVV10 in our DFT code (PAW, 480 eV, dipole correction) relaxed up to 6 Å on each side of the interface, and the same atoms of each slab alone, for up to three pairs of endings. The values are those of the pair with the highest work of separation less the cost of its two cuts, which is the potential's less what the bare slabs gain in DFT.", "check_against_measurements": {"summary": "The works were compared with published values for 30 pairs. The 6 pairs of solid elements, whose values rest on estimated surface energies, were 0.27 J/m² off (root mean square), but the 24 of a metal on a carbide, nitride or boride, mostly measured as liquid drops and then raised by 28% (the median by which the solid metals' calculated surface energies exceed their liquids' measured surface tensions), were 1.3 J/m² too high on average, and their differences hardly beat predicting none (1.15 against 1.26 J/m²). The work functions of 41 faces, nearly all of elements, were 0.31 eV off, and 0.11 eV too low on average. Works between other compounds, and the distance, are unchecked. About a fifth of the library was added after this comparison: most of its magnets, ordered alloys and semimetals, every crystal of over 24 atoms, and those with Pr, Nd or a noble gas.", "properties": {"work of separation": {"bar": "missed, with an error in a change of 1.18 J/m², against a bar of 0.45 and 1.44 for predicting no change", "least_change_taken_as_resolved": "1.45 J/m²"}, "contact potential": {"bar": "missed, with an error in a change of 0.41 eV, against a bar of 0.30 and 0.82 for predicting no change", "least_change_taken_as_resolved": "0.45 eV"}}}, "warnings": ["Nothing tests how far the two crystals would react in time, or whether this interface could be grown. Other faces, endings or oxygen contents can give very different values."], "caution": "Some of these results are doubtful; see the notes after them.", "substrate": {"formula": "Ga", "space_group": "Cmce", "lattice_lengths_A": [4.465, 7.564, 4.483], "face": "(111)", "cells_in_the_ending": 1, "outer_planes_before_relaxing": "Ga, Ga at 0.5 Å, Ga at 0.9 Å, Ga at 1.4 Å", "bare_work_function_eV": 4.32}, "film": {"formula": "NbAs", "space_group": "I4_1md", "lattice_lengths_A": [3.454, 3.454, 11.718], "face": "(101)", "cells_in_the_ending": 1, "outer_planes_before_relaxing": "As, Nb at 0.6 Å, Nb at 1.4 Å, As at 2.5 Å", "on_the_relaxed_bare_face": "each element's outermost atom lies at a depth of 0.0 Å for As and 0.6 Å for Nb", "note": "The lattice lengths are the unstrained crystal's, and the bare levels the strained film's.", "bare_work_function_eV": 4.47}, "fit": "5 cells of NbAs(101) on 4 of Ga(111), with [1-1-1] along [11-2], in 103.7 Å² and 144 atoms; the film is strained by +3.2% and −4.7% in the plane and +0.5% along its normal", "values": {"work_of_separation_J_per_m2": 2.15, "shortest_distance_across_A": 2.44, "contact_potential_eV": 0.15}, "standard_errors": {}, "definitions": {"work_of_separation_J_per_m2": "The energy to part the interface into two relaxed slabs, with the film still strained.", "shortest_distance_across_A": "The shortest distance between an atom of the substrate and one of the film.", "contact_potential_eV": "The film's work function less the substrate's, on the bare faces that join."}, "search": ["the learned potential PET-MAD, with D3's dispersion, relaxed 32 placings of 2 pairs of endings, and has a work of separation of 2.38 J/m² for this one", "Ga ends, before relaxing and in one cell of its face, in Ga, Ga at 0.5 Å, Ga at 0.9 Å, Ga at 1.4 Å", "NbAs ends, before relaxing and in one cell of its face, in As, Nb at 0.6 Å, Nb at 1.4 Å, As at 2.5 Å"], "other_endings": ["in the same DFT with NbAs ending in As, As at 0.8 Å, Nb at 1.4 Å, Nb at 2.2 Å, which ranks 0.76 J/m² behind: contact potential +1.09 eV and work of separation 1.61 J/m², with a bare work function of 5.41 eV for NbAs and As–Ga nearest across (its joined cell's furthest atom, of Ga, moved 0.87 Å)"], "bonding": "shortest distance across 2.44 Å (As–Ga, the film's atom first); contacts within 1.17 times their covalent radii and 0.7 Å of both atoms' shortest: As–Ga 4.8 per nm² at 2.44–2.71 Å, Nb–Ga 19.3 per nm² at 2.67–3.13 Å", "structure": {"cell_A": [[-2.122, 5.906, 0.0], [-15.444, -5.906, 0.0], [0.0, 0.0, 38.4]], "symbols": "Ga Ga Ga Ga Ga Ga Ga Ga Ga Ga Ga Ga Ga Ga Ga Ga Ga Ga Ga Ga Ga Ga Ga Ga Ga Ga Ga Ga Ga Ga Ga Ga Ga Ga Ga Ga Ga Ga Ga Ga Ga Ga Ga Ga Ga Ga Ga Ga Ga Ga Ga Ga Ga Ga Ga Ga Ga Ga Ga Ga Ga Ga Ga Ga As Nb Nb As As Nb Nb As As Nb Nb As As Nb Nb As As Nb Nb As As Nb Nb As As Nb Nb As As Nb Nb As As Nb Nb As As Nb Nb As As Nb Nb As As Nb Nb As As Nb Nb As As Nb Nb As As Nb Nb As As Nb Nb As As Nb Nb As As Nb Nb As As Nb Nb As As Nb Nb As", "substrate_atoms": 64, "positions_from_the_learned_potential_A": [[-11.06, -1.33, 7.29], [-9.75, 2.12, 7.51], [-11.98, 0.96, 7.66], [-8.91, -1.66, 8.41], [-10.87, 2.04, 9.97], [-11.99, -0.32, 10.24], [-9.95, -1.6, 10.85], [-11.05, -4.03, 11.29], [-8.73, -0.18, 12.87], [-9.6, -2.7, 13.32], [-9.9, 1.89, 14.53], [-11.0, -0.44, 14.19], [-10.99, -2.58, 15.55], [-9.7, 1.79, 17.36], [-12.02, -0.14, 16.55], [-10.39, -3.65, 17.64], [-6.67, -1.33, 7.29], [-5.36, 2.12, 7.51], [-7.59, 0.96, 7.66], [-4.52, -1.66, 8.41], [-6.48, 2.04, 9.97], [-7.6, -0.32, 10.24], [-5.56, -1.6, 10.85], [-8.78, 1.87, 11.29], [-4.34, -0.42, 12.82], [-7.59, 2.98, 13.4], [-5.35, 1.84, 13.88], [-6.65, -0.57, 14.16], [-8.24, 3.46, 16.01], [-4.55, 0.98, 16.19], [-7.51, -0.0, 16.48], [-6.37, 2.11, 17.53], [-4.4, 4.57, 7.29], [-0.97, 2.12, 7.51], [-3.2, 0.96, 7.66], [-2.25, 4.24, 8.41], [-2.09, 2.04, 9.97], [-3.2, -0.32, 10.24], [-3.29, 4.31, 10.85], [-4.39, 1.87, 11.29], [-17.42, -0.34, 12.76], [-3.03, 3.17, 13.15], [-1.04, 1.82, 13.75], [-2.31, -0.44, 14.26], [-3.68, 3.38, 15.58], [-0.87, 0.94, 16.18], [-3.71, -1.39, 16.49], [-2.61, 2.18, 17.55], [-15.45, -1.33, 7.29], [-12.02, -3.78, 7.51], [-14.25, -4.94, 7.66], [-13.3, -1.66, 8.41], [-13.14, -3.86, 9.97], [-16.38, -0.32, 10.24], [-14.34, -1.6, 10.85], [-15.44, -4.03, 11.29], [-12.99, -0.29, 12.75], [-14.09, -2.66, 13.18], [-12.13, -4.02, 13.75], [-15.39, -0.47, 14.18], [-15.08, -2.7, 15.51], [-14.4, 0.86, 16.22], [-16.97, -1.11, 16.29], [-14.1, -3.68, 17.52], [-16.26, -1.87, 31.11], [-16.76, 0.19, 29.79], [-2.75, 3.55, 29.11], [-0.97, 1.66, 28.56], [-16.48, -1.07, 27.65], [-14.64, -4.62, 26.58], [-2.81, 4.46, 25.76], [-0.99, 2.63, 25.16], [-16.55, -0.1, 24.36], [-14.68, -3.67, 23.25], [-2.85, 5.45, 22.42], [-16.49, -2.3, 21.87], [-14.43, -5.03, 21.0], [-2.78, 3.25, 19.96], [-0.71, 0.65, 19.01], [-16.47, -1.27, 18.67], [-12.74, -1.87, 31.11], [-13.24, 0.19, 29.79], [-14.68, -2.35, 29.11], [-12.91, -4.24, 28.56], [-12.97, -1.07, 27.65], [-13.24, 1.28, 26.58], [-14.74, -1.44, 25.76], [-12.93, -3.28, 25.16], [-13.04, -0.1, 24.36], [-11.15, -3.67, 23.26], [-14.79, -0.48, 22.45], [-12.99, -2.31, 21.9], [-13.04, 0.85, 21.07], [-14.7, -2.68, 19.97], [-14.7, 0.61, 19.1], [-13.0, -1.36, 18.6], [-9.23, -1.87, 31.11], [-9.73, 0.19, 29.79], [-11.17, -2.35, 29.11], [-11.51, 1.66, 28.56], [-9.46, -1.07, 27.65], [-9.73, 1.28, 26.58], [-11.22, -1.44, 25.76], [-9.41, -3.28, 25.16], [-9.52, -0.1, 24.36], [-9.75, 2.24, 23.26], [-11.27, -0.49, 22.47], [-9.45, -2.32, 21.9], [-9.54, 0.85, 21.09], [-11.22, -2.71, 20.05], [-11.25, 0.48, 19.2], [-9.54, -1.38, 18.65], [-5.72, -1.87, 31.11], [-6.22, 0.19, 29.79], [-7.66, -2.35, 29.11], [-8.0, 1.66, 28.56], [-5.94, -1.07, 27.65], [-6.22, 1.28, 26.58], [-7.71, -1.44, 25.76], [-8.02, 2.63, 25.16], [-6.01, -0.1, 24.36], [-6.25, 2.24, 23.24], [-7.75, -0.48, 22.45], [-8.07, 3.6, 21.85], [-6.05, 0.87, 20.99], [-7.73, -2.74, 19.97], [-7.87, 0.51, 19.12], [-6.09, -1.33, 18.61], [-4.32, 4.04, 31.11], [-2.7, 0.19, 29.79], [-6.26, 3.55, 29.11], [-4.49, 1.66, 28.56], [-4.55, 4.84, 27.65], [-2.7, 1.28, 26.58], [-4.2, -1.44, 25.76], [-4.51, 2.63, 25.16], [-2.5, -0.1, 24.36], [-2.74, 2.24, 23.23], [-4.24, -0.46, 22.42], [-4.56, 3.61, 21.86], [-2.53, 0.88, 20.96], [-6.32, 3.24, 19.95], [-4.33, 0.55, 19.02], [-4.57, 4.65, 18.66]], "relaxed_positions_A": [[-11.06, -1.33, 7.29], [-9.75, 2.12, 7.51], [-11.98, 0.96, 7.66], [-8.91, -1.66, 8.41], [-10.87, 2.04, 9.97], [-11.99, -0.32, 10.24], [-9.95, -1.6, 10.85], [-11.05, -4.03, 11.29], [-8.69, -0.16, 12.86], [-9.57, -2.67, 13.32], [-9.88, 1.93, 14.61], [-10.95, -0.41, 14.21], [-10.95, -2.62, 15.53], [-9.75, 1.83, 17.37], [-12.01, -0.19, 16.58], [-10.39, -3.65, 17.68], [-6.67, -1.33, 7.29], [-5.36, 2.12, 7.51], [-7.59, 0.96, 7.66], [-4.52, -1.66, 8.41], [-6.48, 2.04, 9.97], [-7.6, -0.32, 10.24], [-5.56, -1.6, 10.85], [-8.78, 1.87, 11.29], [-4.33, -0.45, 12.82], [-7.6, 2.99, 13.45], [-5.36, 1.84, 13.83], [-6.62, -0.55, 14.21], [-8.2, 3.53, 16.1], [-4.64, 0.94, 16.21], [-7.62, 0.02, 16.51], [-6.38, 2.15, 17.57], [-4.4, 4.57, 7.29], [-0.97, 2.12, 7.51], [-3.2, 0.96, 7.66], [-2.25, 4.24, 8.41], [-2.09, 2.04, 9.97], [-3.2, -0.32, 10.24], [-3.29, 4.31, 10.85], [-4.39, 1.87, 11.29], [-17.37, -0.36, 12.76], [-3.0, 3.15, 13.13], [-1.02, 1.79, 13.76], [-2.26, -0.5, 14.21], [-3.65, 3.32, 15.57], [-0.89, 0.87, 16.23], [-3.66, -1.36, 16.43], [-2.63, 2.14, 17.57], [-15.45, -1.33, 7.29], [-12.02, -3.78, 7.51], [-14.25, -4.94, 7.66], [-13.3, -1.66, 8.41], [-13.14, -3.86, 9.97], [-16.38, -0.32, 10.24], [-14.34, -1.6, 10.85], [-15.44, -4.03, 11.29], [-12.96, -0.31, 12.76], [-14.07, -2.68, 13.17], [-12.12, -4.06, 13.73], [-15.35, -0.5, 14.21], [-15.03, -2.77, 15.5], [-14.41, 0.84, 16.26], [-16.95, -1.14, 16.27], [-14.16, -3.74, 17.56], [-16.27, -1.82, 31.17], [-16.77, 0.24, 29.85], [-2.77, 3.61, 29.17], [-0.99, 1.71, 28.62], [-16.5, -1.02, 27.71], [-14.65, -4.57, 26.64], [-2.83, 4.51, 25.82], [-1.01, 2.68, 25.22], [-16.57, -0.05, 24.41], [-14.71, -3.63, 23.29], [-2.87, 5.49, 22.47], [-16.5, -2.26, 21.91], [-14.44, -5.0, 21.03], [-2.82, 3.28, 19.99], [-0.74, 0.64, 19.1], [-16.49, -1.27, 18.66], [-12.76, -1.82, 31.17], [-13.26, 0.24, 29.85], [-14.7, -2.3, 29.17], [-12.92, -4.19, 28.62], [-12.99, -1.02, 27.71], [-13.26, 1.34, 26.64], [-14.76, -1.39, 25.82], [-12.94, -3.23, 25.22], [-13.05, -0.05, 24.41], [-11.18, -3.63, 23.31], [-14.8, -0.44, 22.5], [-12.99, -2.27, 21.94], [-13.06, 0.88, 21.1], [-14.73, -2.65, 20.03], [-14.71, 0.58, 19.15], [-12.99, -1.39, 18.6], [-9.25, -1.82, 31.17], [-9.75, 0.24, 29.85], [-11.19, -2.3, 29.17], [-11.53, 1.71, 28.62], [-9.47, -1.02, 27.71], [-9.75, 1.34, 26.64], [-11.24, -1.39, 25.82], [-9.43, -3.23, 25.22], [-9.54, -0.05, 24.41], [-9.79, 2.28, 23.31], [-11.28, -0.45, 22.53], [-9.45, -2.28, 21.93], [-9.55, 0.89, 21.12], [-11.23, -2.69, 20.09], [-11.25, 0.47, 19.27], [-9.54, -1.38, 18.6], [-5.73, -1.82, 31.17], [-6.23, 0.24, 29.85], [-7.67, -2.3, 29.17], [-8.02, 1.71, 28.62], [-5.96, -1.02, 27.71], [-6.24, 1.34, 26.64], [-7.73, -1.39, 25.82], [-8.04, 2.68, 25.22], [-6.03, -0.05, 24.41], [-6.28, 2.28, 23.28], [-7.76, -0.44, 22.51], [-8.09, 3.63, 21.9], [-6.07, 0.91, 21.04], [-7.76, -2.71, 20.01], [-7.89, 0.52, 19.19], [-6.1, -1.33, 18.59], [-4.34, 4.09, 31.17], [-2.72, 0.24, 29.85], [-6.28, 3.61, 29.17], [-4.51, 1.71, 28.62], [-4.57, 4.89, 27.71], [-2.72, 1.34, 26.64], [-4.22, -1.39, 25.82], [-4.53, 2.68, 25.22], [-2.51, -0.05, 24.41], [-2.78, 2.28, 23.28], [-4.27, -0.42, 22.47], [-4.57, 3.65, 21.9], [-2.56, 0.92, 21.0], [-6.36, 3.25, 20.0], [-4.35, 0.56, 19.1], [-4.6, 4.65, 18.64]], "largest_force_eV_per_A": 0.032}, "notes_on_the_results": {"warnings": ["The joined cell has rearranged, moving an atom of Ga in Ga by 1.7 Å, and another search could end elsewhere."]}, "run_times": ["structure search with the learned potential PET-MAD and D3 (144 atoms): 309 s on 16 vCPUs (AMD EPYC).", "r²SCAN+rVV10 relaxation of a slab in our DFT code, 5 runs (64 to 144 atoms): 134 to 913 s each on 16 vCPUs (Intel Xeon).", "r²SCAN+rVV10 single point of a slab in our DFT code, 5 runs (64 to 144 atoms): 90 to 918 s each on 16 vCPUs (Intel Xeon)."]}